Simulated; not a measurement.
{"formula": "TaNbS4", "space_group": "P-6m2", "property": "plasma frequency and Fermi velocity", "method": {"name": "r²SCAN+rVV10", "program": "The DFT code and BoltzTraP2 26.3.1", "known_error": "In our tests on 28 metals, its plasma frequencies missed the measured ones by 13% in the median and were mostly too high, most of all in the magnets Fe and FeSn, at 1.7 and 2.6 times the measured."}, "notes": ["BoltzTraP2 interpolated the bands from 176 irreducible k-points. The sums over the Fermi surface are at 300 K, without spin–orbit coupling. The plasma frequency is Drude's, unscreened. All electrons are taken to have one mean free path λ, which isn't calculated. Correlations that make electrons heavier are left out.", "These are the figures of the magnetic order that is given, and can change much with that order.", "The remaining notes are on the crystal's structure and ground state.", "r²SCAN+rVV10 can give a metal moments that are too large, or that the real one lacks, and can choose the wrong order."], "caution": "The crystal's structure or ground state is in some doubt; see the notes after the results.", "structure": {"cell": {"a": 3.335, "c": 12.322}, "sites": [["Ta", "1a", 0, 0, 0], ["Nb", "1d", "1/3", "2/3", 0.5], ["S", "2g", 0, 0, 0.3733], ["S", "2h", "1/3", "2/3", 0.126]], "relaxed_in": "r²SCAN+rVV10", "starting_structure": "a calculated one from the Open Quantum Materials Database"}, "values": {"plasma_frequency_eV": 1.98, "rms_fermi_velocity_1e5_m_per_s": 2.65, "resistivity_times_mean_free_path_1e-16_ohm_m2": 37.6, "lowest_plasma_frequency_eV": 1.09, "highest_plasma_frequency_eV": 2.29, "resistivity_times_mean_free_path_along_best_axis_1e-16_ohm_m2": 29.5, "resistivity_times_mean_free_path_along_worst_axis_1e-16_ohm_m2": 82.9, "spin_polarisation_of_current_percent": 15}, "ground_state": {"method": "r²SCAN+rVV10", "program": "dft", "energy_above_hull_meV_per_atom": 7, "magnetic_order": "ferromagnetic", "kind_of_order_is_decided_in_this_method": false}, "notes_on_the_results": {"notes": ["The plasma frequency is 2.29 eV in the ab plane and 1.09 along c, with a root mean square of 1.98.", "The resistivity times λ is 29.5 × 10⁻¹⁶ Ω m² in the ab plane and 82.9 along c, with a harmonic mean of 37.6.", "The mean plasma frequency is 1.50 eV for the majority spin and 1.29 eV for the minority spin, which add in squares. In these sums the two spins have 0.10 and 0.32 states per eV and atom, with root-mean-square velocities of 4.09 and 1.99 × 10⁵ m/s. With one relaxation time, the current's spin polarisation is 15%, in favour of the majority spin.", "The remaining notes are on the crystal's structure and ground state.", "The crystal lies 7 meV per atom above another structure of this formula, one from our own calculations in space group Pm.", "The magnetic order is undecided, since the lowest states are too close to rank with confidence."]}, "run_times": {"this_property": ["r²SCAN+rVV10 single point with band energies, 3 runs (6 atoms, 900 k-points, spin-polarised): from 13 s (bands at 176 k-points) to 32 s (bands at 320 k-points) on 16 vCPUs (Intel Xeon), summing to 75 s.", "BoltzTraP2, band interpolation and Boltzmann transport, 2 runs (6 atoms, 5 bands): 4 s (72 irreducible k-points) and 4 s (176 irreducible k-points) on 4 vCPUs (AMD EPYC).", "Together these used 21 vCPU-minutes."]}}